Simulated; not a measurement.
{"series": "The ions of Si(OH)₄₋ₙ(OEt)ₙ, in the gas", "what_changes": "the number of OH ligands that OEt replaces, n", "about": "These values are gathered from the members' own records, and the series may have further members that aren't given here. A pair of members is compared in the methods that have both. The methods disagree on it if two put it in opposite orders, each by more than any stated margin, and it's otherwise too close to tell if one is within that margin. Signs are counted likewise. A percentage is null where the mean size is within the margin. Agreement between methods doesn't show that they're right.", "quantities": [{"quantity": "the vertical ionisation energy, in eV", "methods_and_checks": ["Single points in PySCF, in a triple-zeta basis with diffuse functions (quadruple zeta for CCSD(T)), on ωB97X-D3(BJ) structures, with a shared spin–orbit shift and, unless the value is vertical, zero-point energy. A member may never have been made. The check that follows covers only the members that are marked as within it. On 58 measured vertical ionisation energies of main-group molecules (all closed-shell, and mostly halides, hydrides and organics), ωB97M-V is off by a mean of 0.14 eV (1.3%), which passes the limit of 3% that was set beforehand, as do its trends."], "members": [{"member": "Si(OH)4", "note": "ωB97M-V is 0.36 eV from CCSD(T) for this value, so the main value is unsure.", "ωB97M-V": 11.82, "PBE0-D3(BJ)": 11.38, "r²SCAN-D4": 10.93, "B2GP-PLYP-D3(BJ)": 11.8, "CCSD(T)": 12.19}, {"member": "Si(OH)3(OEt)", "ωB97M-V": 10.65, "PBE0-D3(BJ)": 10.37, "r²SCAN-D4": 10.04, "B2GP-PLYP-D3(BJ)": 10.78, "CCSD(T)": 10.86}, {"member": "Si(OH)2(OEt)2", "ωB97M-V": 10.41, "PBE0-D3(BJ)": 9.93, "r²SCAN-D4": 9.51, "B2GP-PLYP-D3(BJ)": 10.31, "CCSD(T)": 10.61}, {"member": "Si(OH)(OEt)3", "ωB97M-V": 10.15, "PBE0-D3(BJ)": 9.66, "r²SCAN-D4": 9.21, "B2GP-PLYP-D3(BJ)": 10.07}, {"member": "Si(OEt)4", "ωB97M-V": 10.04, "PBE0-D3(BJ)": 9.45, "r²SCAN-D4": 8.97, "B2GP-PLYP-D3(BJ)": 9.95}], "agreement": {"margin": 0.05, "all methods": {"on_each_member's_sign": {"agree": 5, "disagree": 0}, "on_each_pair's_order": {"agree": 10, "disagree": 0}}, "PBE0-D3(BJ) against ωB97M-V": {"on_each_member's_sign": {"agree": 5, "disagree": 0}, "on_each_pair's_order": {"agree": 10, "disagree": 0}, "mean_difference": -0.456, "mean_absolute_difference_as_percent_of_the_mean_size": 4.3, "mean_absolute_difference_in_changes_between_members_as_percent_of_their_mean_size": 16.5}, "r²SCAN-D4 against ωB97M-V": {"on_each_member's_sign": {"agree": 5, "disagree": 0}, "on_each_pair's_order": {"agree": 10, "disagree": 0}, "mean_difference": -0.882, "mean_absolute_difference_as_percent_of_the_mean_size": 8.3, "mean_absolute_difference_in_changes_between_members_as_percent_of_their_mean_size": 23.9}, "B2GP-PLYP-D3(BJ) against ωB97M-V": {"on_each_member's_sign": {"agree": 5, "disagree": 0}, "on_each_pair's_order": {"agree": 10, "disagree": 0}, "mean_difference": -0.032, "mean_absolute_difference_as_percent_of_the_mean_size": 0.8, "mean_absolute_difference_in_changes_between_members_as_percent_of_their_mean_size": 13.1}, "CCSD(T) against ωB97M-V": {"on_each_member's_sign": {"agree": 3, "disagree": 0}, "on_each_pair's_order": {"agree": 3, "disagree": 0}, "mean_difference": 0.26, "mean_absolute_difference_as_percent_of_the_mean_size": 2.4, "mean_absolute_difference_in_changes_between_members_as_percent_of_their_mean_size": 12.1}}}, {"quantity": "the adiabatic ionisation energy, in eV", "methods_and_checks": ["Single points in PySCF, in a triple-zeta basis with diffuse functions (quadruple zeta for CCSD(T)), on ωB97X-D3(BJ) structures, with a shared spin–orbit shift and, unless the value is vertical, zero-point energy. A member may never have been made. Each ion has the lowest form that any start reached. Other isomers weren't searched for, and may lie lower. The check that follows covers only the members that are marked as within it. On 34 measured adiabatic ionisation energies of main-group molecules (mostly small hydrides, halides and alkyls, and none of Ga, In, Sn or Zn), ωB97M-V is off by a mean of 0.16 eV (1.6%), which passes the limit of 3% that was set beforehand, as do its trends."], "members": [{"member": "Si(OH)4", "ωB97M-V": 10.94, "PBE0-D3(BJ)": 10.71, "r²SCAN-D4": 10.52, "B2GP-PLYP-D3(BJ)": 11.01, "CCSD(T)": 11.19}, {"member": "Si(OH)3(OEt)", "ωB97M-V": 9.69, "PBE0-D3(BJ)": 9.53, "r²SCAN-D4": 9.37, "B2GP-PLYP-D3(BJ)": 9.76, "CCSD(T)": 9.87}, {"member": "Si(OH)2(OEt)2", "ωB97M-V": 9.51, "PBE0-D3(BJ)": 9.27, "r²SCAN-D4": 9.04, "B2GP-PLYP-D3(BJ)": 9.62, "CCSD(T)": 9.72}, {"member": "Si(OH)(OEt)3", "ωB97M-V": 9.42, "PBE0-D3(BJ)": 9.19, "r²SCAN-D4": 8.96, "B2GP-PLYP-D3(BJ)": 9.48}, {"member": "Si(OEt)4", "ωB97M-V": 9.3, "PBE0-D3(BJ)": 9.07, "r²SCAN-D4": 8.8, "B2GP-PLYP-D3(BJ)": 9.36}], "agreement": {"margin": 0.05, "all methods": {"on_each_member's_sign": {"agree": 5, "disagree": 0}, "on_each_pair's_order": {"agree": 10, "disagree": 0}}, "PBE0-D3(BJ) against ωB97M-V": {"on_each_member's_sign": {"agree": 5, "disagree": 0}, "on_each_pair's_order": {"agree": 10, "disagree": 0}, "mean_difference": -0.218, "mean_absolute_difference_as_percent_of_the_mean_size": 2.2, "mean_absolute_difference_in_changes_between_members_as_percent_of_their_mean_size": 4.5}, "r²SCAN-D4 against ωB97M-V": {"on_each_member's_sign": {"agree": 5, "disagree": 0}, "on_each_pair's_order": {"agree": 10, "disagree": 0}, "mean_difference": -0.434, "mean_absolute_difference_as_percent_of_the_mean_size": 4.4, "mean_absolute_difference_in_changes_between_members_as_percent_of_their_mean_size": 11.5}, "B2GP-PLYP-D3(BJ) against ωB97M-V": {"on_each_member's_sign": {"agree": 5, "disagree": 0}, "on_each_pair's_order": {"agree": 10, "disagree": 0}, "mean_difference": 0.074, "mean_absolute_difference_as_percent_of_the_mean_size": 0.8, "mean_absolute_difference_in_changes_between_members_as_percent_of_their_mean_size": 3.1}, "CCSD(T) against ωB97M-V": {"on_each_member's_sign": {"agree": 3, "disagree": 0}, "on_each_pair's_order": {"agree": 3, "disagree": 0}, "mean_difference": 0.213, "mean_absolute_difference_as_percent_of_the_mean_size": 2.1, "mean_absolute_difference_in_changes_between_members_as_percent_of_their_mean_size": 4.9}}}, {"quantity": "the peak of the total cross section for ionisation by electrons, in Å²", "methods_and_checks": ["The binary-encounter-Bethe (BEB) model, on PySCF's Hartree–Fock orbitals with its threshold moved to DFT's ionisation energy, or on G₀W₀'s levels from ωB97X-D3(BJ). Both have core potentials beyond Ne. On 13 measured peak cross sections of main-group molecules (etchants, CO2 and halides of Si, Ga, Ge and Sn), BEB on Hartree–Fock's levels is off by a mean of 1.54 Å² (20.6%), and it misses the limits that were set beforehand (20% in values, 50% in their differences, and 85% of those with the right sign). On those 13, BEB on G₀W₀'s levels is off by 22.7%, and misses the limits too. On 7 more (alcohols, oxides of nitrogen and C2H2), which are too few to judge, the two are off by 12.5% and 20.6%, or 16.1% and 19.5% with a rough value for SiMe4."], "members": [{"member": "Si(OH)4", "BEB on Hartree–Fock's levels": 9.26, "BEB on G₀W₀'s levels": 10.3}, {"member": "Si(OH)3(OEt)", "BEB on Hartree–Fock's levels": 13.9, "BEB on G₀W₀'s levels": 15.9}, {"member": "Si(OH)2(OEt)2", "BEB on Hartree–Fock's levels": 18.8, "BEB on G₀W₀'s levels": 21.5}, {"member": "Si(OH)(OEt)3", "BEB on Hartree–Fock's levels": 23.8, "BEB on G₀W₀'s levels": 27.3}, {"member": "Si(OEt)4", "BEB on Hartree–Fock's levels": 29.2, "BEB on G₀W₀'s levels": 33.1}], "agreement": {"BEB on G₀W₀'s levels against BEB on Hartree–Fock's levels": {"on_each_member's_sign": {"agree": 5, "disagree": 0}, "on_each_pair's_order": {"agree": 10, "disagree": 0}, "mean_difference": 2.63, "mean_absolute_difference_as_percent_of_the_mean_size": 13.8, "mean_absolute_difference_in_changes_between_members_as_percent_of_their_mean_size": 14.5}}}, {"quantity": "the mean static electronic polarisability, in Å³", "methods_and_checks": ["ωB97M-V without its VV10 term, in PySCF, with all electrons in x2c-TZVPPall and diffuse functions. The polarisability is the electronic part alone, from the dipole in small static fields. The check that follows covers only the members that are marked as within it. On 16 measured polarisabilities (of hydrides, halides, three metallocenes and OsO4), ωB97M-V is off by a mean of 0.31 Å³ (3.6%), which passes the limit of 6% that was set beforehand, as do its trends."], "members": [{"member": "Si(OH)4", "ωB97M-V": 5.89}, {"member": "Si(OH)3(OEt)", "ωB97M-V": 9.5}, {"member": "Si(OH)2(OEt)2", "ωB97M-V": 13.1}, {"member": "Si(OH)(OEt)3", "ωB97M-V": 16.7}, {"member": "Si(OEt)4", "ωB97M-V": 20.2}]}]}